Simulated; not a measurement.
{"formula": "Mg2HgS3", "space_group": "Fdd2", "property": "Seebeck coefficient against doping and temperature", "of": {"carriers": "electrons"}, "method": {"name": "Boltzmann equation at a constant relaxation time, on HSE06's bands with spin–orbit coupling, as our own script fitted them to its levels and r²SCAN's", "program": "The DFT code and BoltzTraP2 26.3.1", "known_error": "In our only tests with gaps over 1 eV in r²SCAN, on three oxides and TiCoSb, whose gaps reach 2.2 eV, it fell short of all 14 measured coefficients, typically by a third. Our checks add no k-points between the lines that a note describes, so a value can occasionally be off by several times what they show, above all where many bands cross near an edge, as in a supercell."}, "notes": ["Each mass is that of one parabolic band with as many electrons and the same conductivity or Seebeck coefficient.", "The values without an axis are for grains of all orientations side by side.", "While one sign of carrier conducts, the coefficient depends on how the relaxation time changes with energy, and not on its length. The second set of values has scattering in proportion to the density of states, which in doped crystals missed measurements by more, nearly always falling short, and sometimes had the wrong sign.", "The highest power factor is sought among the dopings of 10¹⁷ to 10²¹ per cm³ that give the coefficient the carriers' own sign, and leave the Fermi level within 0.5 eV of the gap.", "Doping only moves the Fermi level in the static crystal's bands, which is crude at 10²¹ per cm³. Phonon drag and polarons are left out, and whether the crystal can be so doped or so heated isn't calculated.", "The remaining notes are on the crystal's structure and ground state.", "The gap in r²SCAN is typically 20 to 30% too narrow, by our tests."], "caution": "Some of these results are doubtful; see the notes after them.", "structure": {"cell": {"a": 8.116, "b": 24.353, "c": 11.504}, "sites": [["Mg", "8a", 0, 0, 0], ["Mg", "8a", 0, 0, 0.4986], ["Mg", "16b", 0.0015, 0.1657, 0.4978], ["Hg", "16b", 0.0004, 0.3312, 0.4989], ["S", "16b", 0, 0.2455, 0.3684], ["S", "16b", 0.0102, 0.0811, 0.875], ["S", "16b", 0.0092, 0.4173, 0.8775]], "relaxed_in": "r²SCAN", "starting_structure": "a calculated one from the Alexandria database"}, "values": {"net_doping_per_cm3": [1e+18, 1e+19, 1e+20, 1e+21], "seebeck_coefficient_microvolt_per_K": {"300 K": [-319, -141, -39, null], "600 K": [-410, -220, -75, null], "900 K": [-466, -272, -108, null]}, "seebeck_coefficient_with_scattering_by_density_of_states_microvolt_per_K": {"300 K": [-272, -102, -17, null], "600 K": [-358, -170, -37, null], "900 K": [-409, -216, -59, null]}, "seebeck_coefficient_by_axis_microvolt_per_K": {"a": {"300 K": [-320, -141, -39, null], "600 K": [-411, -221, -76, null], "900 K": [-467, -273, -110, null]}, "b": {"300 K": [-319, -140, -38, null], "600 K": [-410, -219, -75, null], "900 K": [-465, -271, -107, null]}, "c": {"300 K": [-319, -141, -38, null], "600 K": [-410, -219, -74, null], "900 K": [-465, -271, -107, null]}}, "conductivity_over_relaxation_time_1e18_per_ohm_m_s": {"300 K": [0.11, 1.0, 8.6, null], "600 K": [0.1, 0.98, 8.4, null], "900 K": [0.094, 0.92, 8.1, null]}, "conductivity_over_relaxation_time_by_axis_1e18_per_ohm_m_s": {"a": {"300 K": [0.12, 1.1, 9.6, null], "600 K": [0.11, 1.1, 9.4, null], "900 K": [0.1, 1.0, 9.0, null]}, "b": {"300 K": [0.1, 0.98, 8.1, null], "600 K": [0.094, 0.92, 7.9, null], "900 K": [0.088, 0.87, 7.6, null]}, "c": {"300 K": [0.1, 0.99, 8.3, null], "600 K": [0.096, 0.94, 8.0, null], "900 K": [0.089, 0.88, 7.7, null]}}, "fermi_level_above_the_conduction_band_bottom_eV": {"300 K": [-0.03, 0.05, 0.27, null], "600 K": [-0.12, 0.02, 0.26, null], "900 K": [-0.23, -0.04, 0.24, null]}, "conductivity_mass_in_electron_masses": {"300 K": [0.27, 0.27, 0.33, null], "600 K": [0.28, 0.29, 0.33, null], "900 K": [0.3, 0.31, 0.35, null]}, "seebeck_mass_in_electron_masses": {"300 K": [0.26, 0.26, 0.28, null], "600 K": [0.26, 0.26, 0.28, null], "900 K": [0.27, 0.27, 0.28, null]}, "highest_power_factor_over_relaxation_time_1e10_W_per_m_K2_s": {"300 K": 2.0, "600 K": 5.6, "900 K": 9.8}, "doping_at_that_power_factor_per_cm3": {"300 K": 1e+19, "600 K": 3e+19, "900 K": 6e+19}, "seebeck_coefficient_at_that_power_factor_microvolt_per_K": {"300 K": -133, "600 K": -137, "900 K": -140}, "gap_of_these_bands_eV": 2.74}, "ground_state": {"method": "r²SCAN", "program": "dft", "energy_above_hull_meV_per_atom": 34, "magnetic_order": "none"}, "notes_on_the_results": {"notes": ["The bands are r²SCAN's, corrected by a fit to HSE06's own levels at 34 k-points. Near the edges the fit misses a point that is left out of it by about 3 meV, on average.", "The bands have a gap of 2.74 eV, against a gap of 2.19 eV in r²SCAN with spin–orbit coupling.", "The sums count the calculated bands' states within 1.2 eV of the band edges, with BoltzTraP2's limit on the Fermi function's argument (fd._FD_XMAX) set to 60. For the second set, our script finds the mean squared velocity at each energy in bins of 0.005 meV, on up to eight randomly shifted k-meshes.", "BoltzTraP2 interpolated the bands from 464 k-points that symmetry leaves distinct, and misses further points near the edges by about 2 meV. The crystal's lattice planes lie up to 12.2 Å apart, so each k-point near a band edge was put on a line of 16 across the zone, at right angles to those planes. As a check, the sums were repeated with lines of half as many, and with a Fourier series that is smoother from one line to the next, each time with other random shifts. That changes the given tables of Seebeck coefficients and conductivities by 1% or less, with a coefficient's size taken as at least 86 μV/K and at most 500.", "A null Seebeck coefficient at one doping is where the Fermi level would lie over 0.5 eV beyond the gap, which wasn't calculated."]}, "run_times": {"this_property": ["r²SCAN+SOC single point with band energies, 6 runs (24 atoms, 25 k-points): from 23 s (bands at 4 k-points) to 88 s (bands at 50 k-points) on 16 vCPUs (AMD EPYC), summing to 5.6 min.", "Gaussian-process model of a hybrid's correction to the bands, 3 runs: 1 to 2 s each on 4 vCPUs (Intel Xeon), summing to 4 s.", "HSE06+SOC single point with band energies, 5 runs (24 atoms, 9 k-points, bands at 6 k-points, light settings): 2.1 to 3.5 min each on 32 vCPUs, summing to 14 min.", "r²SCAN+SOC single point with band energies, 5 runs (24 atoms, 25 k-points, bands at 67 k-points): 4.2 to 7.7 min each on 16 vCPUs (Intel Xeon), summing to 28 min.", "BoltzTraP2, band interpolation and Boltzmann transport, 3 runs (24 atoms, 32 bands): from 32 s to 41 s (both of those: 464 irreducible k-points) on 4 vCPUs (AMD EPYC), summing to 1.9 min.", "Together these used 17 vCPU-hours."]}}